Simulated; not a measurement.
{"series": "on several surfaces: first HfCp(NMe₂)₃ binds at X–H and loses NMe₂ as HNMe₂; and in this step the radical O takes a hydrogen from the grafted group's NMe₂", "what_changes": "the surface", "about": "These values are gathered from the members' own records, and the series may have further members that aren't given here. A pair of members is compared in the methods that have both. The methods disagree on it if two put it in opposite orders, each by more than any stated margin, and it's otherwise too close to tell if one is within that margin. Signs are counted likewise. A percentage is null where the mean size is within the margin. Agreement between methods doesn't show that they're right.", "quantities": [{"quantity": "the reaction energy, in eV", "methods_and_checks": ["Plane-wave PAW DFT on slabs in the DFT code, with no zero-point terms. A learned potential proposed the structures, r²SCAN+rVV10 converged them, and any other method is a single point on those. This sort of step hasn't been checked against measurements. Where 17 of our saddles' energies from the gas were set against experiments, mostly for small molecules on silicon and metals, r²SCAN+rVV10 was off by 0.38 eV on average (70% of their mean size), and too low in 16. On the same structures the error was 0.30 eV (55%) in rev-vdW-DF2, 0.28 eV (51%) in RPBE. RPBE has no dispersion term, so can put a state that dispersion binds, as it does a large adsorbed molecule, far too high. The methods' agreement is therefore also counted without it."], "members": [{"member": "hydroxylated monoclinic HfO₂(-111), with 2.3 terminal OH and 2.3 bridging OH per nm²", "r²SCAN+rVV10": -0.95, "HSE06-D3(BJ)": -0.76, "rev-vdW-DF2": -1.01, "RPBE": -1.05, "ωB97M-V": -0.73}, {"member": "α-cristobalite SiO₂(101) with 4.9 single silanols per nm²", "r²SCAN+rVV10": -0.74, "HSE06-D3(BJ)": -0.57, "rev-vdW-DF2": -0.78, "RPBE": -0.78, "ωB97M-V": -0.48}], "agreement": {"margin": 0.03, "all methods but RPBE": {"on_each_member's_sign": {"agree": 2, "disagree": 0}, "on_each_pair's_order": {"agree": 1, "disagree": 0}}, "all methods": {"on_each_member's_sign": {"agree": 2, "disagree": 0}, "on_each_pair's_order": {"agree": 1, "disagree": 0}}, "HSE06-D3(BJ) against r²SCAN+rVV10": {"on_each_member's_sign": {"agree": 2, "disagree": 0}, "on_each_pair's_order": {"agree": 1, "disagree": 0}, "mean_difference": 0.18, "mean_absolute_difference_as_percent_of_the_mean_size": 21.3, "mean_absolute_difference_in_changes_between_members_as_percent_of_their_mean_size": 9.5}, "rev-vdW-DF2 against r²SCAN+rVV10": {"on_each_member's_sign": {"agree": 2, "disagree": 0}, "on_each_pair's_order": {"agree": 1, "disagree": 0}, "mean_difference": -0.05, "mean_absolute_difference_as_percent_of_the_mean_size": 5.9, "mean_absolute_difference_in_changes_between_members_as_percent_of_their_mean_size": 9.5}, "ωB97M-V against r²SCAN+rVV10": {"on_each_member's_sign": {"agree": 2, "disagree": 0}, "on_each_pair's_order": {"agree": 1, "disagree": 0}, "mean_difference": 0.24, "mean_absolute_difference_as_percent_of_the_mean_size": 28.4, "mean_absolute_difference_in_changes_between_members_as_percent_of_their_mean_size": 19.0}, "RPBE against r²SCAN+rVV10": {"on_each_member's_sign": {"agree": 2, "disagree": 0}, "on_each_pair's_order": {"agree": 1, "disagree": 0}, "mean_difference": -0.07, "mean_absolute_difference_as_percent_of_the_mean_size": 8.3, "mean_absolute_difference_in_changes_between_members_as_percent_of_their_mean_size": 28.6}}}]}